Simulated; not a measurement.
{"formula": "DyCr4Al8", "space_group": "I4/mmm", "property": "surface energy and work function", "of": {"face": "(1 1 0)", "termination": "half a plane of Cr, with 2 Al at 0.96 Å beneath it as cut"}, "method": {"name": "r²SCAN on a slab", "program": "our DFT code", "known_error": "In our r²SCAN tests on four faces of Fe and Ni, work functions were 0.25 to 1.0 eV too low, and Fe's mean surface energy matched measurement; other magnets' are untested."}, "notes": ["The slab was started in the crystal's magnetic order, and no other was tried at the face.", "The surface stress is rough: in our test on one face of a metal, it went from 0.8 to 1.9 N/m with the mesh and the thickness.", "The moments are sizes, for each element's outermost atoms, however deep those lie. Each is within a sphere whose radius is about 0.4 of its atom's shortest bond, so a change in that bond at the face changes the value by that alone.", "The cut leaves half of one plane on each side, and a face that ends in a whole plane can have very different values.", "The cut breaks 30.3 Al–Al (2.73 to 3.23 Å), 24.2 Cr–Al (2.61 to 2.75 Å) and 6.1 Dy–Cr (3.44 Å) bonds per nm², for the two new faces together.", "The slab is bare and stoichiometric. A learned potential (PET-OMat) chose its cut and starting positions, from which r²SCAN relaxed it. A reconstruction may have been missed, and no other thickness was tried.", "The remaining notes are on the crystal's structure and ground state.", "Dy is calculated as trivalent, with its 4f electrons held in the core, so their moment and levels are left out. Its PAW file is pslibrary's, regenerated with an added f projector that was set by agreement with VASP.", "r²SCAN can give a metal moments that are too large, or that the real one lacks, and can choose the wrong order."], "values": {"surface_energy_J_per_m2": 1.78, "work_function_eV": 4.28, "tensile_surface_stress_averaged_over_directions_N_per_m": 1.3, "outer_atoms_move_out_from_slab_middle_A": {"Cr": -0.11}, "moment_within_spheres_of_topmost_atoms_μB": {"Cr": 3.41}, "their_moment_within_spheres_in_the_crystal_μB": {"Cr": 2.89}}, "structure": {"cell": {"a": 9.006, "c": 5.187}, "sites": [["Dy", "2a", 0, 0, 0], ["Cr", "8f", 0.25, 0.25, 0.25], ["Al", "8i", 0.3485, 0, 0], ["Al", "8j", 0.2747, 0.5, 0]], "relaxed_in": "r²SCAN", "starting_structure": "a calculated one from the Materials Project", "slab": {"atoms": 52, "thickness_A": 12.7, "surface_cell": {"a": 5.19, "b": 12.74, "gamma": 90.0}}}, "ground_state": {"method": "r²SCAN", "program": "our DFT code", "energy_above_hull_meV_per_atom": 0, "magnetic_order_without_4f_moments": "antiferromagnetic"}, "notes_on_the_results": {"notes": ["Another cut of this face gives 1.77 J/m², as the mean of its two sides."]}, "run_times": {"this_property": ["The learned potential PET-OMat, first guess at the structure, which DFT may not use (26 atoms): 7 s on 4 vCPUs (AMD EPYC).", "The learned potential PET-OMat, screening and relaxations of candidate slabs, 4 runs: from 43 s (at most 96 atoms, 1 face) to 2.6 min (at most 200 atoms, 6 faces) on 16 vCPUs, summing to 5.7 min.", "Our DFT code, r²SCAN relaxation in a fixed cell, 5 runs (spin-polarised, cell with vacuum): from 2.0 min (52 atoms, 21 k-points, 7 steps) to 4.8 min (78 atoms, 16 k-points, 6 steps) on 16 vCPUs (Intel Xeon), summing to 18 min.", "Our DFT code, r²SCAN single point, 8 runs (spin-polarised): from 2.2 min (52 atoms, 55 k-points, cell with vacuum) to 9.4 min (78 atoms, 36 k-points, cell with vacuum) on 16 vCPUs, summing to 39 min.", "Together these used 17 vCPU-hours.", "These runs were for 5 cuts of its faces together."]}}